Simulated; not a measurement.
{"series": "Capture at the (+2/+1) level of N_i in 4H-SiC, alone and with a neighbouring defect", "what_changes": "the neighbour", "about": "These values are gathered from the members' own records, and the series may have further members that aren't given here. A pair of members is compared in the methods that have both. The methods disagree on it if two put it in opposite orders, each by more than any stated margin, and it's otherwise too close to tell if one is within that margin. Signs are counted likewise. A percentage is null where the mean size is within the margin. Agreement between methods doesn't show that they're right.", "quantities": [{"quantity": "the level above the valence band, in eV", "methods_and_checks": ["DFT, in supercells of 120 to 224 sites, with the screened hybrid HSE06, r²SCAN with 1/ε∞ of exact exchange (DD-r²SCAN), the middle-range hybrid HISS and plain r²SCAN. Each has its own band edges and its own curves, along the line between the two charges' minima. A small v is a vacancy. HSE06's levels passed their lab check, missing 55 measured ones, mostly in Si, Ge and GaN, by 0.13 eV on average (10% of the gap), while HISS's and r²SCAN's failed it. HSE06's differences within a host missed by 0.14 eV, nearly their own mean size, its only three in oxides were about 0.4 eV too shallow, and no gate oxide or silicon nitride was checked."], "members": [{"member": "N_i", "note": "It's outside the gap in r²SCAN."}, {"member": "C_Si–N_i", "note": "It lies on the hexagonal site of Si. Its own record has further notes. The search for starts, in HSE06 or r²SCAN, met a state well under its own lowest C_Si–N_i(+1), at this charge or another, in which the host had rearranged further or another defect had formed. That state wasn't taken as a start.", "DD-r²SCAN": 1.02, "HISS": 1.15, "r²SCAN": 0.58}, {"member": "N_C–N_i", "note": "It lies on the quasi-cubic site of C. Its own record has further notes.", "DD-r²SCAN": 0.48}, {"member": "N_i–O_i", "DD-r²SCAN": 0.55, "HISS": 0.54, "r²SCAN": 0.15}, {"member": "Si_C–N_i", "note": "It lies on the hexagonal site of C. +2 is never the stable charge. Its own record has further notes.", "DD-r²SCAN": 1.04, "HISS": 1.06, "r²SCAN": 0.6}, {"member": "P_C–N_i", "note": "It lies on the quasi-cubic site of C. Its own record has further notes. At the charge +2 the two parts aren't bonded to each other, but lie on opposite sides of one Si. At the charge +1 the two parts aren't bonded to each other, but lie on opposite sides of one Si.", "DD-r²SCAN": 0.64, "HISS": 0.76}, {"member": "P_Si–N_i", "note": "It lies on the quasi-cubic site of Si. Its own record has further notes. It's outside the gap in r²SCAN.", "HISS": 0.32, "r²SCAN": -0.15}, {"member": "Cl_C–N_i", "note": "It lies on the quasi-cubic site of C. +1 is never the stable charge. Its own record has further notes. At the charge +2 the two parts aren't bonded to each other, but lie on opposite sides of one Si. At the charge +1 the two parts aren't bonded to each other, but lie on opposite sides of one Si.", "DD-r²SCAN": 2.39, "HISS": 2.67, "r²SCAN": 1.82}, {"member": "As_Si–N_i", "note": "It lies on the quasi-cubic site of Si. Its own record has further notes. It's outside the gap in r²SCAN.", "DD-r²SCAN": 0.28, "HISS": 0.37, "r²SCAN": -0.09}]}, {"quantity": "the mean of the two charges' relaxation energies, in eV", "methods_and_checks": ["DFT, in supercells of 120 to 224 sites, with the screened hybrid HSE06, r²SCAN with 1/ε∞ of exact exchange (DD-r²SCAN), the middle-range hybrid HISS and plain r²SCAN. Each has its own band edges and its own curves, along the line between the two charges' minima. A small v is a vacancy. These missed their lab check: 20 in HSE06, mostly in GaN, were too large by 0.17 eV on average (53% of their mean), as an offset and not a factor, though changes within a host were good to 28%."], "members": [{"member": "N_i"}, {"member": "C_Si–N_i", "note": "It lies on the hexagonal site of Si. Its own record has further notes.", "DD-r²SCAN": 0.44, "HISS": 0.47, "r²SCAN": 0.39}, {"member": "N_C–N_i", "note": "It lies on the quasi-cubic site of C. Its own record has further notes.", "DD-r²SCAN": 0.49, "HISS": 0.56}, {"member": "N_i–O_i", "HISS": 0.46, "r²SCAN": 0.37}, {"member": "Si_C–N_i", "note": "It lies on the hexagonal site of C. +2 is never the stable charge. Its own record has further notes.", "DD-r²SCAN": 0.56, "HISS": 0.64, "r²SCAN": 0.48}, {"member": "P_C–N_i", "note": "It lies on the quasi-cubic site of C. Its own record has further notes. At the charge +2 the two parts aren't bonded to each other, but lie on opposite sides of one Si. At the charge +1 the two parts aren't bonded to each other, but lie on opposite sides of one Si.", "DD-r²SCAN": 0.5, "HISS": 0.57, "r²SCAN": 0.43}, {"member": "P_Si–N_i", "note": "It lies on the quasi-cubic site of Si. Its own record has further notes.", "DD-r²SCAN": 0.49, "HISS": 0.56}, {"member": "Cl_C–N_i", "note": "It lies on the quasi-cubic site of C. +1 is never the stable charge. Its own record has further notes. At the charge +2 the two parts aren't bonded to each other, but lie on opposite sides of one Si. At the charge +1 the two parts aren't bonded to each other, but lie on opposite sides of one Si.", "DD-r²SCAN": 0.57, "HISS": 0.6, "r²SCAN": 0.47}, {"member": "As_Si–N_i", "note": "It lies on the quasi-cubic site of Si. Its own record has further notes.", "DD-r²SCAN": 0.47, "HISS": 0.54, "r²SCAN": 0.4}]}, {"quantity": "the classical barrier to capturing an electron, in eV, where the level is in the gap and the curves give one under 2.5", "methods_and_checks": ["DFT, in supercells of 120 to 224 sites, with the screened hybrid HSE06, r²SCAN with 1/ε∞ of exact exchange (DD-r²SCAN), the middle-range hybrid HISS and plain r²SCAN. Each has its own band edges and its own curves, along the line between the two charges' minima. A small v is a vacancy. These missed their lab check: half of 16 in HSE06 were 0.12 to 2.3 eV where the measured activation energy is under 0.09, so a high one doesn't show that the real capture is slow."], "members": [{"member": "N_i", "note": "HSE06's is over 2.5."}, {"member": "C_Si–N_i", "note": "It lies on the hexagonal site of Si. Its own record has further notes. HSE06's is over 2.5."}, {"member": "N_C–N_i", "note": "It lies on the quasi-cubic site of C. Its own record has further notes. HSE06's is over 2.5."}, {"member": "N_i–O_i", "note": "HSE06's is over 2.5."}, {"member": "Si_C–N_i", "note": "It lies on the hexagonal site of C. +2 is never the stable charge. Its own record has further notes. HSE06's, DD-r²SCAN's, HISS's and r²SCAN's rest on an extended curve."}, {"member": "P_C–N_i", "note": "It lies on the quasi-cubic site of C. Its own record has further notes. At the charge +2 the two parts aren't bonded to each other, but lie on opposite sides of one Si. At the charge +1 the two parts aren't bonded to each other, but lie on opposite sides of one Si. HISS's and r²SCAN's rest on an extended curve."}, {"member": "P_Si–N_i", "note": "It lies on the quasi-cubic site of Si. Its own record has further notes. HSE06's is over 2.5."}, {"member": "Cl_C–N_i", "note": "It lies on the quasi-cubic site of C. +1 is never the stable charge. Its own record has further notes. At the charge +2 the two parts aren't bonded to each other, but lie on opposite sides of one Si. At the charge +1 the two parts aren't bonded to each other, but lie on opposite sides of one Si. HSE06's is not found, as the level stops moving. In HSE06 the carrier moves to other atoms on the way to the conduction band, and the curves follow it."}, {"member": "As_Si–N_i", "note": "It lies on the quasi-cubic site of Si. Its own record has further notes. HSE06's is over 2.5."}]}, {"quantity": "the classical barrier to capturing a hole, in eV, where the level is in the gap and the curves give one under 2.5", "methods_and_checks": ["DFT, in supercells of 120 to 224 sites, with the screened hybrid HSE06, r²SCAN with 1/ε∞ of exact exchange (DD-r²SCAN), the middle-range hybrid HISS and plain r²SCAN. Each has its own band edges and its own curves, along the line between the two charges' minima. A small v is a vacancy. These missed their lab check: half of 16 in HSE06 were 0.12 to 2.3 eV where the measured activation energy is under 0.09, so a high one doesn't show that the real capture is slow."], "members": [{"member": "N_i"}, {"member": "C_Si–N_i", "note": "It lies on the hexagonal site of Si. Its own record has further notes. HISS's rests on an extended curve.", "DD-r²SCAN": 0.17, "HISS": 0.21, "r²SCAN": 0.02}, {"member": "N_C–N_i", "note": "It lies on the quasi-cubic site of C. Its own record has further notes.", "DD-r²SCAN": 0.0, "HISS": 0.0, "r²SCAN": 0.07}, {"member": "N_i–O_i", "DD-r²SCAN": 0.01, "HISS": 0.0}, {"member": "Si_C–N_i", "note": "It lies on the hexagonal site of C. +2 is never the stable charge. Its own record has further notes.", "r²SCAN": 0.02}, {"member": "P_C–N_i", "note": "It lies on the quasi-cubic site of C. Its own record has further notes. At the charge +2 the two parts aren't bonded to each other, but lie on opposite sides of one Si. At the charge +1 the two parts aren't bonded to each other, but lie on opposite sides of one Si.", "DD-r²SCAN": 0.02, "r²SCAN": 0.02}, {"member": "P_Si–N_i", "note": "It lies on the quasi-cubic site of Si. Its own record has further notes.", "HISS": 0.02}, {"member": "Cl_C–N_i", "note": "It lies on the quasi-cubic site of C. +1 is never the stable charge. Its own record has further notes. At the charge +2 the two parts aren't bonded to each other, but lie on opposite sides of one Si. At the charge +1 the two parts aren't bonded to each other, but lie on opposite sides of one Si. HSE06's, DD-r²SCAN's and HISS's rest on an extended curve."}, {"member": "As_Si–N_i", "note": "It lies on the quasi-cubic site of Si. Its own record has further notes.", "DD-r²SCAN": 0.02, "HISS": 0.01}]}]}